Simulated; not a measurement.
{"series": "A molecule breaks one of a surface atom's bonds (the etchant: H₂O; the proton's relay: H₂O; the surface: Si₀.₅Ge₀.₅(100)-(2×1), with one H on each dimer atom; the site: 2; the atom's end groups: (OH); the atom's bonds to the solid: 3; the kind of bond: one to the solid)", "what_changes": "the bond", "about": "These values are gathered from the members' own records, and the series may have further members that aren't given here. A pair of members is compared in the methods that have both. The methods disagree on it if two put it in opposite orders, each by more than any stated margin, and it's otherwise too close to tell if one is within that margin. Signs are counted likewise. A percentage is null where the mean size is within the margin. Agreement between methods doesn't show that they're right.", "quantities": [{"quantity": "the barrier from the lowest earlier minimum on the surface to the saddle, in eV", "methods_and_checks": ["Plane-wave PAW DFT on slabs in VASP 6.6.1, with no zero-point terms. A learned potential proposed the structures, r²SCAN+rVV10 converged them, and any other method is a single point on those. Where 17 saddles from the same search were set against experiments, mostly for small molecules on silicon and metals, r²SCAN+rVV10's energy from the gas was off by 0.38 eV on average (70% of their mean size), and too low in 16. Against seven measured activation energies of eliminations from silanes, halodisilanes and germanes in the gas, r²SCAN+rVV10 with zero-point terms was off by 0.18 eV on average (8%), and missed our mark on the changes between like reactions (0.28 eV off, or about 100% of their mean size). On those molecules ωB97M-V (7%) and CCSD(T) (5%) met our marks. The highest step of one atom's removal didn't predict the measured activation energies of eight whole etches of Si and SiO₂, and missed our mark. Three of those, all by halogens or their atoms, had a stage for which no path to a stable product was found, and the other five were off by 0.8 eV on average (about 80%). These checks, and any counts of repeated searches, are from calculations in our DFT code, another code. The quickest 26 of 28 steps that were searched afresh in both codes had the same sort of outcome, though in one a search found only a part of the path. Their r²SCAN+rVV10 barriers and other energies differed by a mean 0.018 eV (under 2%), and by at most 0.05 eV but for two reaction energies (0.13 and 0.28 eV), whose searches probably found different products. The other 2 weren't compared. RPBE has no dispersion term, so can put a state that dispersion binds, as it does a large adsorbed molecule, far too high. The methods' agreement is therefore also counted without it. A value “on a cluster” is a hybrid's on the slab, corrected to the named method on a cluster that is cut from it, and so isn't independent of that hybrid's."], "members": [{"member": "to *Ge (a back bond)", "note": "Its own record lists a doubt.", "r²SCAN+rVV10": 1.51, "HSE06-D3(BJ)": 1.68, "rev-vdW-DF2": 1.47, "RPBE": 1.76, "ωB97M-V on a cluster": 1.7}, {"member": "to *GeH (a dimer bond)", "note": "Its own record lists a doubt. Its saddle is very loose, or another motion's.", "r²SCAN+rVV10": 0.95, "HSE06-D3(BJ)": 1.03, "rev-vdW-DF2": 0.91, "RPBE": 1.39, "ωB97M-V on a cluster": 1.0}, {"member": "to *Si (a back bond)", "note": "Its own record lists a doubt.", "r²SCAN+rVV10": 1.54, "HSE06-D3(BJ)": 1.62, "rev-vdW-DF2": 1.47, "RPBE": 1.74, "ωB97M-V on a cluster": 1.68}], "agreement": {"margin": 0.03, "all methods but RPBE and ωB97M-V on a cluster": {"on_each_member's_sign": {"agree": 3, "disagree": 0}, "on_each_pair's_order": {"agree": 2, "disagree": 0, "too_close_to_tell": 1}}, "all methods": {"on_each_member's_sign": {"agree": 3, "disagree": 0}, "on_each_pair's_order": {"agree": 2, "disagree": 0, "too_close_to_tell": 1}}, "HSE06-D3(BJ) against r²SCAN+rVV10": {"on_each_member's_sign": {"agree": 3, "disagree": 0}, "on_each_pair's_order": {"agree": 2, "disagree": 0, "too_close_to_tell": 1}, "mean_difference": 0.11, "mean_absolute_difference_as_percent_of_the_mean_size": 8.3, "mean_absolute_difference_in_changes_between_members_as_percent_of_their_mean_size": 15.3}, "rev-vdW-DF2 against r²SCAN+rVV10": {"on_each_member's_sign": {"agree": 3, "disagree": 0}, "on_each_pair's_order": {"agree": 2, "disagree": 0, "too_close_to_tell": 1}, "mean_difference": -0.05, "mean_absolute_difference_as_percent_of_the_mean_size": 3.8, "mean_absolute_difference_in_changes_between_members_as_percent_of_their_mean_size": 5.1}, "RPBE against r²SCAN+rVV10": {"on_each_member's_sign": {"agree": 3, "disagree": 0}, "on_each_pair's_order": {"agree": 2, "disagree": 0, "too_close_to_tell": 1}, "mean_difference": 0.297, "mean_absolute_difference_as_percent_of_the_mean_size": 22.2, "mean_absolute_difference_in_changes_between_members_as_percent_of_their_mean_size": 40.7}, "ωB97M-V on a cluster against r²SCAN+rVV10": {"on_each_member's_sign": {"agree": 3, "disagree": 0}, "on_each_pair's_order": {"agree": 2, "disagree": 0, "too_close_to_tell": 1}, "mean_difference": 0.127, "mean_absolute_difference_as_percent_of_the_mean_size": 9.5, "mean_absolute_difference_in_changes_between_members_as_percent_of_their_mean_size": 23.7}}}, {"quantity": "the largest rise on the whole way from the reactants to the products, any desorption included, in eV", "methods_and_checks": ["Plane-wave PAW DFT on slabs in VASP 6.6.1, with no zero-point terms. A learned potential proposed the structures, r²SCAN+rVV10 converged them, and any other method is a single point on those. Where 17 saddles from the same search were set against experiments, mostly for small molecules on silicon and metals, r²SCAN+rVV10's energy from the gas was off by 0.38 eV on average (70% of their mean size), and too low in 16. Against seven measured activation energies of eliminations from silanes, halodisilanes and germanes in the gas, r²SCAN+rVV10 with zero-point terms was off by 0.18 eV on average (8%), and missed our mark on the changes between like reactions (0.28 eV off, or about 100% of their mean size). On those molecules ωB97M-V (7%) and CCSD(T) (5%) met our marks. The highest step of one atom's removal didn't predict the measured activation energies of eight whole etches of Si and SiO₂, and missed our mark. Three of those, all by halogens or their atoms, had a stage for which no path to a stable product was found, and the other five were off by 0.8 eV on average (about 80%). These checks, and any counts of repeated searches, are from calculations in our DFT code, another code. The quickest 26 of 28 steps that were searched afresh in both codes had the same sort of outcome, though in one a search found only a part of the path. Their r²SCAN+rVV10 barriers and other energies differed by a mean 0.018 eV (under 2%), and by at most 0.05 eV but for two reaction energies (0.13 and 0.28 eV), whose searches probably found different products. The other 2 weren't compared. RPBE has no dispersion term, so can put a state that dispersion binds, as it does a large adsorbed molecule, far too high. The methods' agreement is therefore also counted without it. A value “on a cluster” is a hybrid's on the slab, corrected to the named method on a cluster that is cut from it, and so isn't independent of that hybrid's."], "members": [{"member": "to *Ge (a back bond)", "note": "Its own record lists a doubt.", "r²SCAN+rVV10": 1.51, "HSE06-D3(BJ)": 1.68, "rev-vdW-DF2": 1.47, "RPBE": 1.76, "ωB97M-V on a cluster": 1.7}, {"member": "to *GeH (a dimer bond)", "note": "Its own record lists a doubt. Its saddle is very loose, or another motion's.", "r²SCAN+rVV10": 0.95, "HSE06-D3(BJ)": 1.03, "rev-vdW-DF2": 0.91, "RPBE": 1.39, "ωB97M-V on a cluster": 1.0}, {"member": "to *Si (a back bond)", "note": "Its own record lists a doubt.", "r²SCAN+rVV10": 1.54, "HSE06-D3(BJ)": 1.62, "rev-vdW-DF2": 1.47, "RPBE": 1.74, "ωB97M-V on a cluster": 1.68}], "agreement": {"margin": 0.03, "all methods but RPBE and ωB97M-V on a cluster": {"on_each_member's_sign": {"agree": 3, "disagree": 0}, "on_each_pair's_order": {"agree": 2, "disagree": 0, "too_close_to_tell": 1}}, "all methods": {"on_each_member's_sign": {"agree": 3, "disagree": 0}, "on_each_pair's_order": {"agree": 2, "disagree": 0, "too_close_to_tell": 1}}, "HSE06-D3(BJ) against r²SCAN+rVV10": {"on_each_member's_sign": {"agree": 3, "disagree": 0}, "on_each_pair's_order": {"agree": 2, "disagree": 0, "too_close_to_tell": 1}, "mean_difference": 0.11, "mean_absolute_difference_as_percent_of_the_mean_size": 8.3, "mean_absolute_difference_in_changes_between_members_as_percent_of_their_mean_size": 15.3}, "rev-vdW-DF2 against r²SCAN+rVV10": {"on_each_member's_sign": {"agree": 3, "disagree": 0}, "on_each_pair's_order": {"agree": 2, "disagree": 0, "too_close_to_tell": 1}, "mean_difference": -0.05, "mean_absolute_difference_as_percent_of_the_mean_size": 3.8, "mean_absolute_difference_in_changes_between_members_as_percent_of_their_mean_size": 5.1}, "RPBE against r²SCAN+rVV10": {"on_each_member's_sign": {"agree": 3, "disagree": 0}, "on_each_pair's_order": {"agree": 2, "disagree": 0, "too_close_to_tell": 1}, "mean_difference": 0.297, "mean_absolute_difference_as_percent_of_the_mean_size": 22.2, "mean_absolute_difference_in_changes_between_members_as_percent_of_their_mean_size": 40.7}, "ωB97M-V on a cluster against r²SCAN+rVV10": {"on_each_member's_sign": {"agree": 3, "disagree": 0}, "on_each_pair's_order": {"agree": 2, "disagree": 0, "too_close_to_tell": 1}, "mean_difference": 0.127, "mean_absolute_difference_as_percent_of_the_mean_size": 9.5, "mean_absolute_difference_in_changes_between_members_as_percent_of_their_mean_size": 23.7}}}, {"quantity": "the saddle's energy from the gas, in eV", "methods_and_checks": ["Plane-wave PAW DFT on slabs in VASP 6.6.1, with no zero-point terms. A learned potential proposed the structures, r²SCAN+rVV10 converged them, and any other method is a single point on those. Where 17 saddles from the same search were set against experiments, mostly for small molecules on silicon and metals, r²SCAN+rVV10's energy from the gas was off by 0.38 eV on average (70% of their mean size), and too low in 16. Against seven measured activation energies of eliminations from silanes, halodisilanes and germanes in the gas, r²SCAN+rVV10 with zero-point terms was off by 0.18 eV on average (8%), and missed our mark on the changes between like reactions (0.28 eV off, or about 100% of their mean size). On those molecules ωB97M-V (7%) and CCSD(T) (5%) met our marks. The highest step of one atom's removal didn't predict the measured activation energies of eight whole etches of Si and SiO₂, and missed our mark. Three of those, all by halogens or their atoms, had a stage for which no path to a stable product was found, and the other five were off by 0.8 eV on average (about 80%). These checks, and any counts of repeated searches, are from calculations in our DFT code, another code. The quickest 26 of 28 steps that were searched afresh in both codes had the same sort of outcome, though in one a search found only a part of the path. Their r²SCAN+rVV10 barriers and other energies differed by a mean 0.018 eV (under 2%), and by at most 0.05 eV but for two reaction energies (0.13 and 0.28 eV), whose searches probably found different products. The other 2 weren't compared. RPBE has no dispersion term, so can put a state that dispersion binds, as it does a large adsorbed molecule, far too high. The methods' agreement is therefore also counted without it. A value “on a cluster” is a hybrid's on the slab, corrected to the named method on a cluster that is cut from it, and so isn't independent of that hybrid's."], "members": [{"member": "to *Ge (a back bond)", "note": "Its own record lists a doubt.", "r²SCAN+rVV10": 0.51, "HSE06-D3(BJ)": 0.78, "rev-vdW-DF2": 0.57, "RPBE": 1.54, "ωB97M-V on a cluster": 0.83}, {"member": "to *GeH (a dimer bond)", "note": "Its own record lists a doubt. Its saddle is very loose, or another motion's.", "r²SCAN+rVV10": 0.02, "HSE06-D3(BJ)": 0.17, "rev-vdW-DF2": 0.06, "RPBE": 1.02, "ωB97M-V on a cluster": 0.16}, {"member": "to *Si (a back bond)", "note": "Its own record lists a doubt.", "r²SCAN+rVV10": 0.54, "HSE06-D3(BJ)": 0.72, "rev-vdW-DF2": 0.57, "RPBE": 1.54, "ωB97M-V on a cluster": 0.8}], "agreement": {"margin": 0.03, "all methods but RPBE and ωB97M-V on a cluster": {"on_each_member's_sign": {"agree": 2, "disagree": 0, "too_close_to_tell": 1}, "on_each_pair's_order": {"agree": 2, "disagree": 0, "too_close_to_tell": 1}}, "all methods": {"on_each_member's_sign": {"agree": 2, "disagree": 0, "too_close_to_tell": 1}, "on_each_pair's_order": {"agree": 2, "disagree": 0, "too_close_to_tell": 1}}, "HSE06-D3(BJ) against r²SCAN+rVV10": {"on_each_member's_sign": {"agree": 2, "disagree": 0, "too_close_to_tell": 1}, "on_each_pair's_order": {"agree": 2, "disagree": 0, "too_close_to_tell": 1}, "mean_difference": 0.2, "mean_absolute_difference_as_percent_of_the_mean_size": 56.1, "mean_absolute_difference_in_changes_between_members_as_percent_of_their_mean_size": 23.1}, "rev-vdW-DF2 against r²SCAN+rVV10": {"on_each_member's_sign": {"agree": 2, "disagree": 0, "too_close_to_tell": 1}, "on_each_pair's_order": {"agree": 2, "disagree": 0, "too_close_to_tell": 1}, "mean_difference": 0.0433, "mean_absolute_difference_as_percent_of_the_mean_size": 12.1, "mean_absolute_difference_in_changes_between_members_as_percent_of_their_mean_size": 5.8}, "RPBE against r²SCAN+rVV10": {"on_each_member's_sign": {"agree": 2, "disagree": 0, "too_close_to_tell": 1}, "on_each_pair's_order": {"agree": 2, "disagree": 0, "too_close_to_tell": 1}, "mean_difference": 1.01, "mean_absolute_difference_as_percent_of_the_mean_size": 283.2, "mean_absolute_difference_in_changes_between_members_as_percent_of_their_mean_size": 5.8}, "ωB97M-V on a cluster against r²SCAN+rVV10": {"on_each_member's_sign": {"agree": 2, "disagree": 0, "too_close_to_tell": 1}, "on_each_pair's_order": {"agree": 2, "disagree": 0, "too_close_to_tell": 1}, "mean_difference": 0.24, "mean_absolute_difference_as_percent_of_the_mean_size": 67.3, "mean_absolute_difference_in_changes_between_members_as_percent_of_their_mean_size": 34.6}}}, {"quantity": "the adsorption energy, in eV", "methods_and_checks": ["Plane-wave PAW DFT on slabs in VASP 6.6.1, with no zero-point terms. A learned potential proposed the structures, r²SCAN+rVV10 converged them, and any other method is a single point on those. Where 17 saddles from the same search were set against experiments, mostly for small molecules on silicon and metals, r²SCAN+rVV10's energy from the gas was off by 0.38 eV on average (70% of their mean size), and too low in 16. Against seven measured activation energies of eliminations from silanes, halodisilanes and germanes in the gas, r²SCAN+rVV10 with zero-point terms was off by 0.18 eV on average (8%), and missed our mark on the changes between like reactions (0.28 eV off, or about 100% of their mean size). On those molecules ωB97M-V (7%) and CCSD(T) (5%) met our marks. The highest step of one atom's removal didn't predict the measured activation energies of eight whole etches of Si and SiO₂, and missed our mark. Three of those, all by halogens or their atoms, had a stage for which no path to a stable product was found, and the other five were off by 0.8 eV on average (about 80%). These checks, and any counts of repeated searches, are from calculations in our DFT code, another code. The quickest 26 of 28 steps that were searched afresh in both codes had the same sort of outcome, though in one a search found only a part of the path. Their r²SCAN+rVV10 barriers and other energies differed by a mean 0.018 eV (under 2%), and by at most 0.05 eV but for two reaction energies (0.13 and 0.28 eV), whose searches probably found different products. The other 2 weren't compared. RPBE has no dispersion term, so can put a state that dispersion binds, as it does a large adsorbed molecule, far too high. The methods' agreement is therefore also counted without it. A value “on a cluster” is a hybrid's on the slab, corrected to the named method on a cluster that is cut from it, and so isn't independent of that hybrid's."], "members": [{"member": "to *Ge (a back bond)", "note": "Its own record lists a doubt.", "r²SCAN+rVV10": -1.0, "HSE06-D3(BJ)": -0.9, "rev-vdW-DF2": -0.9, "RPBE": -0.21, "ωB97M-V on a cluster": -0.87}, {"member": "to *GeH (a dimer bond)", "note": "Its own record lists a doubt.", "r²SCAN+rVV10": -0.94, "HSE06-D3(BJ)": -0.86, "rev-vdW-DF2": -0.86, "RPBE": -0.37, "ωB97M-V on a cluster": -0.83}, {"member": "to *Si (a back bond)", "note": "Its own record lists a doubt.", "r²SCAN+rVV10": -1.0, "HSE06-D3(BJ)": -0.9, "rev-vdW-DF2": -0.9, "RPBE": -0.21, "ωB97M-V on a cluster": -0.88}], "agreement": {"margin": 0.03, "all methods but RPBE and ωB97M-V on a cluster": {"on_each_member's_sign": {"agree": 3, "disagree": 0}, "on_each_pair's_order": {"agree": 2, "disagree": 0, "too_close_to_tell": 1}}, "all methods": {"on_each_member's_sign": {"agree": 3, "disagree": 0}, "on_each_pair's_order": {"agree": 0, "disagree": 2, "too_close_to_tell": 1}}, "HSE06-D3(BJ) against r²SCAN+rVV10": {"on_each_member's_sign": {"agree": 3, "disagree": 0}, "on_each_pair's_order": {"agree": 2, "disagree": 0, "too_close_to_tell": 1}, "mean_difference": 0.0933, "mean_absolute_difference_as_percent_of_the_mean_size": 9.5, "mean_absolute_difference_in_changes_between_members_as_percent_of_their_mean_size": 33.3}, "rev-vdW-DF2 against r²SCAN+rVV10": {"on_each_member's_sign": {"agree": 3, "disagree": 0}, "on_each_pair's_order": {"agree": 2, "disagree": 0, "too_close_to_tell": 1}, "mean_difference": 0.0933, "mean_absolute_difference_as_percent_of_the_mean_size": 9.5, "mean_absolute_difference_in_changes_between_members_as_percent_of_their_mean_size": 33.3}, "RPBE against r²SCAN+rVV10": {"on_each_member's_sign": {"agree": 3, "disagree": 0}, "on_each_pair's_order": {"agree": 0, "disagree": 2, "too_close_to_tell": 1}, "mean_difference": 0.717, "mean_absolute_difference_as_percent_of_the_mean_size": 73.1, "mean_absolute_difference_in_changes_between_members_as_percent_of_their_mean_size": 366.7}, "ωB97M-V on a cluster against r²SCAN+rVV10": {"on_each_member's_sign": {"agree": 3, "disagree": 0}, "on_each_pair's_order": {"agree": 2, "disagree": 0, "too_close_to_tell": 1}, "mean_difference": 0.12, "mean_absolute_difference_as_percent_of_the_mean_size": 12.2, "mean_absolute_difference_in_changes_between_members_as_percent_of_their_mean_size": 33.3}}}, {"quantity": "the reaction energy, in eV", "methods_and_checks": ["Plane-wave PAW DFT on slabs in VASP 6.6.1, with no zero-point terms. A learned potential proposed the structures, r²SCAN+rVV10 converged them, and any other method is a single point on those. Where 17 saddles from the same search were set against experiments, mostly for small molecules on silicon and metals, r²SCAN+rVV10's energy from the gas was off by 0.38 eV on average (70% of their mean size), and too low in 16. Against seven measured activation energies of eliminations from silanes, halodisilanes and germanes in the gas, r²SCAN+rVV10 with zero-point terms was off by 0.18 eV on average (8%), and missed our mark on the changes between like reactions (0.28 eV off, or about 100% of their mean size). On those molecules ωB97M-V (7%) and CCSD(T) (5%) met our marks. The highest step of one atom's removal didn't predict the measured activation energies of eight whole etches of Si and SiO₂, and missed our mark. Three of those, all by halogens or their atoms, had a stage for which no path to a stable product was found, and the other five were off by 0.8 eV on average (about 80%). These checks, and any counts of repeated searches, are from calculations in our DFT code, another code. The quickest 26 of 28 steps that were searched afresh in both codes had the same sort of outcome, though in one a search found only a part of the path. Their r²SCAN+rVV10 barriers and other energies differed by a mean 0.018 eV (under 2%), and by at most 0.05 eV but for two reaction energies (0.13 and 0.28 eV), whose searches probably found different products. The other 2 weren't compared. RPBE has no dispersion term, so can put a state that dispersion binds, as it does a large adsorbed molecule, far too high. The methods' agreement is therefore also counted without it. A value “on a cluster” is a hybrid's on the slab, corrected to the named method on a cluster that is cut from it, and so isn't independent of that hybrid's."], "members": [{"member": "to *Ge (a back bond)", "note": "Its own record lists a doubt. It's to the lowest product found. The path's own is -0.22 eV in r²SCAN+rVV10.", "r²SCAN+rVV10": -0.28, "HSE06-D3(BJ)": -0.1, "rev-vdW-DF2": -0.14, "RPBE": 0.33}, {"member": "to *GeH (a dimer bond)", "note": "Its own record lists a doubt.", "r²SCAN+rVV10": -1.06, "HSE06-D3(BJ)": -0.92, "rev-vdW-DF2": -0.91, "RPBE": -0.38, "ωB97M-V on a cluster": -1.1}, {"member": "to *Si (a back bond)", "note": "Its own record lists a doubt. It's to the lowest product found. The path's own is -0.52 eV in r²SCAN+rVV10.", "r²SCAN+rVV10": -0.58, "HSE06-D3(BJ)": -0.38, "rev-vdW-DF2": -0.48, "RPBE": -0.03}], "agreement": {"margin": 0.03, "all methods but RPBE and ωB97M-V on a cluster": {"on_each_member's_sign": {"agree": 3, "disagree": 0}, "on_each_pair's_order": {"agree": 3, "disagree": 0}}, "all methods": {"on_each_member's_sign": {"agree": 1, "disagree": 1, "too_close_to_tell": 1}, "on_each_pair's_order": {"agree": 3, "disagree": 0}}, "HSE06-D3(BJ) against r²SCAN+rVV10": {"on_each_member's_sign": {"agree": 3, "disagree": 0}, "on_each_pair's_order": {"agree": 3, "disagree": 0}, "mean_difference": 0.173, "mean_absolute_difference_as_percent_of_the_mean_size": 27.1, "mean_absolute_difference_in_changes_between_members_as_percent_of_their_mean_size": 7.7}, "rev-vdW-DF2 against r²SCAN+rVV10": {"on_each_member's_sign": {"agree": 3, "disagree": 0}, "on_each_pair's_order": {"agree": 3, "disagree": 0}, "mean_difference": 0.13, "mean_absolute_difference_as_percent_of_the_mean_size": 20.3, "mean_absolute_difference_in_changes_between_members_as_percent_of_their_mean_size": 6.4}, "RPBE against r²SCAN+rVV10": {"on_each_member's_sign": {"agree": 1, "disagree": 1, "too_close_to_tell": 1}, "on_each_pair's_order": {"agree": 3, "disagree": 0}, "mean_difference": 0.613, "mean_absolute_difference_as_percent_of_the_mean_size": 95.8, "mean_absolute_difference_in_changes_between_members_as_percent_of_their_mean_size": 16.7}}}]}